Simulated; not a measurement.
{"property": "capture of carriers at a defect's level", "host": "Hf₀.₅Zr₀.₅O₂ in hafnia's polar orthorhombic form, with Hf and Zr in alternate (001) planes", "formula": "HfZrO4", "space_group": "Pc", "defect": "C on a site of O", "symbol": "C_O", "level": "(0/-1)", "series": ["Capture at the levels of C_O in Hf₀.₅Zr₀.₅O₂ in hafnia's polar orthorhombic form, with Hf and Zr in alternate (001) planes", "Capture at the (0/-1) level of C_O in Hf₀.₅Zr₀.₅O₂ in hafnia's polar orthorhombic form, with Hf and Zr in alternate (001) planes, alone and with a neighbouring defect", "Capture at the (0/-1) level of defects on a site of O in Hf₀.₅Zr₀.₅O₂ in hafnia's polar orthorhombic form, with Hf and Zr in alternate (001) planes", "Capture at the (0/-1) level of C on an anion's site, in several hosts"], "method": "Every value is calculated by DFT, and not measured, in our plane-wave PAW DFT code. Each is under its method's name: the screened hybrid HSE06; DD-r²SCAN, which is r²SCAN with a share of 1/ε∞ = 0.205 of unscreened exact exchange; the middle-range hybrid HISS; or plain r²SCAN, whose gap is too narrow. The cell has 144 sites, on r²SCAN's lattice, with one mean-value k-point and smooth cutoffs centred on 510 eV (HSE06 and HISS) and 540 eV (DD-r²SCAN and r²SCAN). Each charge's start came from a search of many sites, shapes and spins in r²SCAN and HSE06, on an earlier build. HSE06 relaxed those starts. To find two states that a downhill path joins, one charge's structure is then given the other charge and relaxed. Each method relaxed both states at those spins, and followed each along the line through the minima, with closed shells kept unpolarised. Lower electronic states were searched for at both minima's structures, and not at the other points. The points take a looser SCF tolerance than the default, which moved a test's energy by under 0.2 meV. Where the carrier leaves its orbital on the defect, the difference of the two curves is extended as a straight line. Levels have Kumagai and Oba's correction (Phys. Rev. B 89, 195205), and count from that method's own band edges. The ions beyond the cell are added, as a second vibration that a point charge displaces, to the relaxation energies, Huang–Rhys factors, light, barriers and cross-sections. Cross-sections follow Alkauskas, Yan and Van de Walle (Phys. Rev. B 90, 075202), on each method's anharmonic curves. All take HSE06's electron–phonon coupling with the bands within 26 meV of the edge, uncorrected for the cell's charge, and a point charge's Sommerfeld factor at HSE06's harmonic mean mass. That analysis is by our own code. There is no spin–orbit coupling, dispersion term, vibrational entropy or narrowing of the gap by vibrations.", "lab_check": {"result": "This kind missed most of the marks that were set before it was compared with measurements. Only its levels passed. The figures are HSE06's, mostly for Si, Ge and GaN, and no gate oxide or silicon nitride was checked.", "levels": "Passed in HSE06 and DD-r²SCAN, and missed in the other two. 55 of 57 were found, and missed by 0.13 eV on average (10% of the gap), and by up to 0.67. DD-r²SCAN's missed by 0.13, HISS's by 0.18 and r²SCAN's by 0.28. Differences within a host missed by 0.14 eV, which is 90% of their mean size, though those over 0.2 eV had the right sign in 93% of pairs. The only three in oxides (Ga₂O₃ and ZnO) were all about 0.4 eV too shallow (34 to 71% of their depth). HSE06's gaps of GaN and AlN are 8% too narrow, and the other hybrids' 5 to 16% too wide. Oxides' gaps may be further off.", "relaxation_energies": "Missed. 20 were too large by 0.17 eV on average (53% of the measured mean), as an offset and not a factor, and the other hybrids' were larger still. In GaN about 0.07 eV of that comes from how the measured ones are defined. Changes within a host were good to 28%, and those over 0.1 eV had the right sign in 96% of pairs. Ten phonon energies were 37% too low, largely as they leave out the ions beyond the cell.", "light": "Missed. All 16 energies were too low, by 0.45 eV on average (17%; DD-r²SCAN's missed by 12% and HISS's by 11%) and by up to 1.3 in ZnO, though changes over 0.2 eV within a host all had the right sign. Ten widths in GaN were within 11% on average, but their order was unreliable.", "cross_sections": "Missed badly. 30 of 44 got a value. The 16 that release under three times their relaxation energy were off by a median factor of 10, and by up to 10⁵. The other 14 were off by a median factor of about 6,000, and by up to 10¹⁰ or more, nearly all too low, as were all 7 at attractive centres.", "barriers": "Missed. The cross-sections' own had a value for only 11, which missed by 0.02 eV on average, or as much as their size. Of the 16 classical barriers on the curves, 8 were under 0.1 eV, and the rest were 0.12 to 2.3 eV. So a high barrier or a small cross-section here doesn't show that the real capture is slow."}, "known_error": "A random sample, of 69 levels of 25 defects, was repeated in HSE06 in a cell about twice as large, at one k-point. In gaps over 2 eV the levels moved by 0.3% of the gap on average, the relaxation energies by 1.5% of their mean and the barriers by 5% of theirs. In narrower gaps those were 1.3%, 7% and 27%, the last mostly in a few cases. Cross-sections typically moved under twofold, but at worst by over 10⁵ (in Ge). By the later, fuller set of those repeats, about one in nine distances between the minima, and one in seven Huang–Rhys factors, moved by 10% or more. Searching 26 crossings in all coordinates changed their barriers by about 20% of their mean, and lowered 5 by over 0.1 eV. In a small cell, VASP's HSE06 repeated 172 sums of the two relaxation energies to 0.3% of their mean in the wider gaps, and to 0.5% in the narrower. In one more it ended in another electronic state, and was 55% higher. A barrier that rests on an extended curve is rough. Searching 61 defects again, with three times the random moves, found a lower state at 7 of their 183 stable charges (4%).", "definitions": "Q is the mass-weighted distance along the straight line from the higher charge's minimum (x = 0) to the lower's (x = 1). A charge's relaxation energy is its energy at the other's structure above its own minimum. Its phonon energy is from the cell's curvature along Q about that minimum, and its Huang–Rhys factor counts the phonons in its relaxation. A barrier on the curves is the least classical energy at which the two states meet, with the carrier at its band's edge. Tunnelling or a crossing off the line can make a real activation energy far lower, and a repulsive centre's field adds to it. Marcus's is (released − λ)²/4λ, for the mean relaxation energy λ, where the two are within twofold. A capture is inverted if it releases more than the final charge's relaxation energy. Light's energies are vertical ones, between the level and that band's edge. They're given where they lie in the gap and both charges keep the carrier on the defect, and don't show that it glows. A width is at half height, for a Gaussian. It takes one vibration along the line for all those in the cell, and so is narrower than they would give wherever soft and stiff ones both take part. A cross-section is for direct capture by many phonons alone, into one final structure, and is the coefficient over √(3kT/m), with the density-of-states mass. It leaves out capture through excited or hydrogen-like states, other vibrations, Auger capture and light, so a real one can be far larger. The carrier is taken to be in its band, though many oxides trap holes by themselves. A host's atom between the sites, with an empty site beside it, has sometimes just swung aside by about 1 Å, with its bonds whole. A small v is a vacancy.", "notes_with_values_in_HSE06_unless_they_name_another_method": ["In this host HSE06 traps a hole with no defect, about 0.35 eV from its band's edge. So a defect binds one only by as much as its level is deeper than that.", "Some of these results are doubtful; see the notes after them."], "band_gap_eV": {"HSE06": 5.62, "DD-r²SCAN": 6.33, "HISS": 6.49, "r²SCAN": 4.47}, "level_above_valence_band_eV": {"HSE06": 3.19, "DD-r²SCAN": 3.34, "HISS": 3.7, "r²SCAN": 2.16}, "distance_between_the_minima_u½Å": {"HSE06": 5.62, "DD-r²SCAN": 5.55, "HISS": 5.53, "r²SCAN": 5.58}, "longest_move_of_an_atom_Å": {"HSE06": 0.65, "DD-r²SCAN": 0.65, "HISS": 0.68, "r²SCAN": 0.69}, "part_of_each_relaxation_energy_from_ions_beyond_the_cell_eV": 0.29, "states": [{"charge": 0, "net_spin_μB": 0, "structure_in_HSE06": "One C lies 0.60 Å from a 3-fold site of O, with 1 O at 1.54 Å, 2 Zr at 2.17 to 2.18 Å and 2 Hf at 2.22 to 2.70 Å. Of the host's other atoms, these have drawn apart: Zr–O from 2.16 to 2.88 Å.", "relaxation_energy_eV": {"HSE06": 1.51, "DD-r²SCAN": 1.42, "HISS": 1.48, "r²SCAN": 1.23}, "phonon_energy_meV": {"HSE06": 56, "DD-r²SCAN": 54, "HISS": 58, "r²SCAN": 51}, "Huang_Rhys_factor": {"HSE06": 25.0, "DD-r²SCAN": 24.0, "HISS": 24.0, "r²SCAN": 22.0}}, {"charge": -1, "net_spin_μB": 1, "structure_in_HSE06": "One C lies on a 3-fold site of O, with 2 Zr at 2.09 to 2.16 Å, 1 Hf at 2.18 Å and 1 O at 2.63 Å.", "relaxation_is_a_rough_one_from_an_extended_curve_in": "HSE06, DD-r²SCAN, HISS and r²SCAN", "relaxation_energy_eV": {"HSE06": 3.01, "DD-r²SCAN": 3.31, "HISS": 3.4, "r²SCAN": 3.0}, "phonon_energy_meV": {"HSE06": 34, "DD-r²SCAN": 35, "HISS": 37, "r²SCAN": 33}, "Huang_Rhys_factor": {"HSE06": 83.0, "DD-r²SCAN": 89.0, "HISS": 87.0, "r²SCAN": 85.0}}], "electron_capture": {"reaction": "C_O(0) + e⁻ → C_O(-1)", "centre": "neutral", "energy_released_eV": {"HSE06": 2.43, "DD-r²SCAN": 2.99, "HISS": 2.8, "r²SCAN": 2.3}, "barrier_rests_on_an_extended_curve_in": "HSE06, DD-r²SCAN, HISS and r²SCAN", "barrier_on_the_curves_eV": {"HSE06": 0.08, "DD-r²SCAN": 0.02, "HISS": 0.08}, "Marcus's_barrier_eV": {"HSE06": 0.0}, "absorbed_light_that_frees_the_carrier_eV": {"HSE06": 3.94, "DD-r²SCAN": 4.4, "HISS": 4.28, "r²SCAN": 3.53}, "doubts_on_the_cross_section": "The coupling along the line is very weak, as it is where symmetry forbids it, so other vibrations, or a band just past the edge, may carry the capture.", "direct_multiphonon_cross_section_at_300_K_cm²": {"HSE06": 8.8e-18, "DD-r²SCAN": 5.6e-17, "HISS": 9.3e-18, "r²SCAN": 4.5e-18}, "its_range_among_the_hybrids_in_decades": 0.8, "in_HSE06": {"coupling_eV_per_u½Å": 0.0012, "coupling_taken_at": "C_O(-1)", "Sommerfeld_factor_at_300_K": 1.0, "coefficient_at_300_K_cm³_per_s": 7.6e-11, "cross_section_cm²": {"150 K": 6.2e-18, "450 K": 1.2e-17}, "its_activation_energy_near_300_K_eV": 0.02}}, "hole_capture": {"reaction": "C_O(-1) + h⁺ → C_O(0)", "centre": "attractive", "energy_released_eV": {"HSE06": 3.19, "DD-r²SCAN": 3.34, "HISS": 3.7, "r²SCAN": 2.16}, "barrier_on_the_curves_eV": {"HSE06": "not found, as the level stops moving", "DD-r²SCAN": "not found, as the level stops moving", "HISS": "not found, as the level stops moving", "r²SCAN": "not found, as the level stops moving"}, "Marcus's_barrier_eV": {"HSE06": 0.1}, "emitted_light_eV": {"HSE06": 1.68, "DD-r²SCAN": 1.93, "HISS": 2.22, "r²SCAN": 0.93}, "no_cross_section": "The curves give none."}, "agreement_between_methods": {"the_level_lies": {"in the gap's upper half": "HSE06, DD-r²SCAN and HISS", "in the gap's lower half": "r²SCAN"}, "the_electron's_capture_is": {"not inverted": "HSE06, DD-r²SCAN, HISS and r²SCAN"}, "the_hole's_capture_is": {"inverted": "HSE06, DD-r²SCAN, HISS and r²SCAN"}, "range_of_λ_among_the_hybrids_as_percent_of_its_mean": 7}, "atoms_in_HSE06": {"orbital_that_takes_the_carrier": "By Löwdin's projections at x = 0.5 and one k-point, which can make like atoms differ, it has 48% on C1 (mostly p), 14% on O1 (mostly p), 11% on Zr1 (mostly d) and 6% on Hf1 (mostly d), and 1% on the half of the atoms that is furthest from the defect.", "bonds_and_near_distances_that_change_most_Å_from_0_to_-1": ["C1–O1 1.544 → 2.765", "Zr5–O1 2.881 → 2.160", "Hf2–C1 2.697 → 3.325", "O7–Hf1 2.463 → 2.323", "O5–Zr2 2.122 → 2.244", "Zr3–O6 2.381 → 2.281"], "columns": "atom | place at x = 0, in Å from the defect's middle | move to x = 1, in Å | moments at x = 0 and 1, in μB | Bader charges likewise", "nearest_atoms": ["C1 | 0.00 0.00 0.00 | -0.52 -0.32 0.23 | 0.00 0.55 | -1.06 -1.51", "O1 | 1.51 0.33 0.06 | 0.63 0.08 0.09 | 0.00 0.04 | -1.22 -1.37", "Zr1 | -1.33 1.47 0.87 | -0.03 0.00 0.03 | 0.00 0.08 | 2.61 2.56", "Zr2 | 1.27 -1.51 0.93 | 0.01 0.20 -0.07 | 0.00 0.06 | 2.60 2.60", "Hf1 | -0.89 -1.22 -1.63 | -0.09 -0.05 -0.05 | 0.00 0.05 | 2.67 2.65", "O2 | 0.28 2.61 -0.43 | -0.03 -0.17 0.04 | 0.00 0.02 | -1.37 -1.39", "Hf2 | 1.50 1.44 -1.72 | 0.11 -0.03 0.07 | 0.00 0.01 | 2.76 2.78", "O3 | 0.71 -0.22 -2.60 | 0.02 -0.04 0.17 | 0.00 0.02 | -1.36 -1.38", "O4 | -3.00 0.37 0.10 | -0.19 0.09 0.07 | 0.00 0.02 | -1.38 -1.36", "O5 | 0.01 -2.70 2.16 | 0.04 0.01 -0.01 | 0.00 0.01 | -1.39 -1.39", "O6 | 2.90 2.61 -0.40 | -0.02 0.16 0.00 | 0.00 0.00 | -1.39 -1.39", "Zr3 | 1.30 3.81 0.90 | -0.01 -0.02 -0.02 | 0.00 0.00 | 2.74 2.74", "Zr4 | -3.95 -1.27 0.87 | -0.02 0.01 -0.01 | 0.00 0.01 | 2.74 2.73", "Zr5 | 4.00 1.47 0.94 | -0.09 -0.06 -0.07 | 0.00 0.01 | 2.72 2.73", "O7 | -2.64 -2.33 -2.96 | 0.02 0.02 0.01 | 0.00 0.00 | -1.38 -1.39"]}, "curves_in_HSE06": {"columns": "x | Q in u½Å | the cell's energy in eV above its own minimum, of C_O(0) | of C_O(-1). Brackets mark a point that the curve leaves out, as one charge's electrons are changing their state there or before it, and a dash one that wasn't obtained.", "points": ["-0.33 | -1.87 | 2.686 | (5.124)", "-0.27 | -1.52 | 1.455 | (3.898)", "-0.19 | -1.09 | 0.612 | (3.058)", "-0.17 | -0.93 | 0.410 | (2.858)", "0.00 | 0.00 | 0.000 | (2.426)", "0.17 | 0.94 | 0.177 | 2.103", "0.33 | 1.87 | 0.476 | 1.485", "0.50 | 2.81 | 0.732 | 0.881", "0.67 | 3.75 | 0.910 | 0.414", "0.83 | 4.68 | 1.048 | 0.111", "1.00 | 5.62 | 1.225 | 0.000", "1.19 | 6.70 | 1.605 | 0.177", "1.34 | 7.56 | 2.161 | 0.638", "1.49 | 8.38 | 3.019 | 1.445", "1.63 | 9.16 | 4.250 | 2.653"]}, "host_crystal": {"primitive_cell_Å": ["0.0000 5.0511 0.0000", "-0.0077 0.0000 5.0781", "5.2654 0.0000 -0.0080"], "supercell_matrix": [[-2, 1, -1], [1, -2, -1], [-1, -2, 1]], "nearest_image_Å": 12.5, "means_over_directions_in_r²SCAN": {"optical_permittivity": 4.88, "static_permittivity": 23.6, "mean_longitudinal_optical_phonon_meV": 83}, "masses_of_one_band_and_valley_in_HSE06": {"electron": {"density_of_states": 1.8, "harmonic_mean": 1.8}, "hole": {"density_of_states": 2.5, "harmonic_mean": 1.7}}}, "notes_on_the_results": {"notes_with_values_in_HSE06_unless_they_name_another_method": ["C_O(0) is never the lowest charge (a negative U), by at least 0.03 eV: +2 and -2 are equal at 3.04 eV from the valence band's edge.", "At the other charge's structure C_O(0) has a lower electronic state than the one whose values are given: by 0.18 eV in HSE06 (net spin 0 μB), 0.33 eV in DD-r²SCAN (net spin 0 μB), 0.24 eV in HISS (net spin 2 μB) and 0.27 eV in r²SCAN (net spin 0 μB).", "This C_O(-1) lies 0.06 eV above the lowest that was found at that charge. The level between the two charges' lowest states is at 3.14 eV from the valence band's edge.", "C_O(-1) is never the lowest charge (a negative U), by at least 0.13 eV: +2 and -2 are equal at 3.04 eV from the valence band's edge.", "In HSE06, DD-r²SCAN, HISS and r²SCAN the level stops moving along the line before it reaches the valence band. An excited state, which an extended curve may follow, or other motions could still take it there, so this doesn't show that holes are captured slowly.", "In HSE06, DD-r²SCAN, HISS and r²SCAN an atom moves by over 0.6 Å, so one straight vibration describes the change only roughly."]}, "run_times": ["HSE06 relaxation and search for lower electronic states in our DFT code, 3 runs (144 atoms): 34 to 51 s each on one H100.", "HSE06 in our DFT code: both charges' relaxations, the points of both curves, and the searches for lower electronic states (144 atoms): 334 s on one H100.", "HSE06 relaxation of the perfect supercell, and band edges in the primitive cell, in our DFT code (144 atoms): 24 s on one H200.", "HSE06 electron–phonon couplings with the band edges in our DFT code (144 atoms): 148 s on one H100.", "DD-r²SCAN in our DFT code: both charges' relaxations, the points of both curves, and the searches for lower electronic states (144 atoms): 380 s on one H100.", "DD-r²SCAN relaxation of the perfect supercell, and band edges in the primitive cell, in our DFT code (144 atoms): 24 s on one H200.", "HISS in our DFT code: both charges' relaxations, the points of both curves, and the searches for lower electronic states (144 atoms): 351 s on one H100.", "HISS relaxation of the perfect supercell, and band edges in the primitive cell, in our DFT code (144 atoms): 34 s on one H200.", "r²SCAN in our DFT code: both charges' relaxations, the points of both curves, and the searches for lower electronic states (144 atoms): 1,480 s on 32 vCPUs (AMD EPYC 9755).", "r²SCAN relaxation of the perfect supercell, and band edges in the primitive cell, in our DFT code (144 atoms): 17 s on 32 vCPUs (AMD EPYC)."]}